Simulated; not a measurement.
{"formula": "TiN", "space_group": "Fm-3m", "property": "the elastic constants, and the bulk, shear and Young's moduli", "method": {"name": "small strains, starting from the crystal as relaxed in OFR2", "program": "VASP 6.6.1", "run_in": "OFR2", "as_run": ["VASP strained the relaxed crystal, in OFR2."], "in_general": "The cell is strained slightly along each independent direction, its atoms are relaxed, and the elastic constants are read from the stresses, in the ground state's own method and magnetic order. The moduli are Hill's means for a dense polycrystal at 0 K. They say how a perfect crystal gives at first, and nothing of when it yields or breaks. Our DFT code, VASP or ABINIT gives the forces and stresses, and our own scripts fit the constants to them. Outside our DFT code they also relax the atoms, and they correct VASP's stress for its cutoff."}, "notes": ["VASP strained the relaxed crystal, in OFR2."], "values": {"bulk_modulus_in_GPa": 300, "shear_modulus_in_GPa": 200, "Young's_modulus_in_GPa": 491}, "structure": {"cell": {"a": 4.218}, "sites": [["Ti", "4a", 0, 0, 0], ["N", "4b", 0.5, 0.5, 0.5]], "relaxed_in": "OFR2", "starting_structure": "a measured one from the Crystallography Open Database"}, "notes_on_the_results": {"notes": ["Elastic constants in GPa (atoms relaxed under strains of about 2%): C₁₁ = 631, C₁₂ = 134, C₄₄ = 173.", "A polycrystal, by Hill's mean: bulk modulus 300 GPa, shear modulus 200 GPa, Young's modulus 491 GPa, Poisson's ratio 0.23."]}, "run_times": {"this_calculation": ["The learned potential PET-OMat, finite-difference Hessian to precondition DFT's relaxation, 2 runs (2 atoms): 1 s each on 4 vCPUs (Intel Xeon).", "VASP, OFR2 relaxation in a fixed cell for the elastic constants, 2 runs (2 atoms, 27×27×27 k-mesh, 1 step): 94 s to 2.8 min each on 16 vCPUs (AMD EPYC).", "Together these used 69 vCPU-minutes."]}}